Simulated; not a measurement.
{"formula": "Rb3CoO2", "space_group": "Pnma", "property": "infrared spectrum", "method": {"name": "r²SCAN, from the harmonic vibrations at Γ and the Born charges, with those charges from Berry phases, and with the electronic permittivity in HSE06", "program": "dft", "known_error": "In our tests of r²SCAN on 200 measured infrared and Raman lines of 41 crystals, half of the frequencies were within 1.6% and nine in ten within 7%, soft ones worst, but no intensity was compared with a measurement; none of those tests was on a magnet."}, "notes": ["In our tests HSE06's electronic permittivity was 5% below the measured one in MnO, and 7 to 25% below PBEsol+U's in four oxides.", "By symmetry, the optical modes are 11Ag + 7B1g + 11B2g + 7B3g, seen in Raman spectra alone; 10B1u + 6B2u + 10B3u, seen in infrared spectra alone; and 7Au, seen in neither.", "Only a few kinds of bond are examined in naming a mode's motion, so it may also stretch others.", "The lines are at their harmonic, transverse frequencies. Stability away from Γ wasn't calculated. Intensities are areas, averaged over directions and for a mole of the formula as it's written. A relative one has the largest as 100, and is null where symmetry forbids the line. Brackets give the direction of the field that is absorbed. Only the main shares of the kinetic energy are given.", "The remaining notes are on the crystal's structure and ground state.", "r²SCAN can choose the wrong magnetic order, or give one to a crystal that really has none."], "caution": "The crystal's structure or ground state is in some doubt; see the notes after the results.", "structure": {"cell": {"a": 12.318, "b": 7.671, "c": 6.193}, "sites": [["Rb", "4c", 0.1022, 0.25, 0.2227], ["Rb", "8d", 0.1367, 0.0007, 0.6848], ["Co", "4c", 0.3808, 0.25, 0.6952], ["O", "4c", 0.2851, 0.25, 0.4862], ["O", "4c", 0.4703, 0.25, 0.9139]], "relaxed_in": "r²SCAN", "starting_structure": "a measured one from the Crystallography Open Database"}, "values": {"infrared_active_lines": 26, "strongest_line_cm-1": 720, "its_intensity_km_per_mol": 558, "total_intensity_km_per_mol": 1528, "highest_polar_longitudinal_frequency_cm-1": 762, "lines": [{"frequency_cm-1": 22, "symmetry": "Au", "relative_intensity": null, "raman_active": false, "kinetic_energy": "Rb 93%"}, {"frequency_cm-1": 29, "symmetry": "B3g", "relative_intensity": null, "raman_active": true, "kinetic_energy": "Rb 97%"}, {"frequency_cm-1": 32, "symmetry": "Ag", "relative_intensity": null, "raman_active": true, "kinetic_energy": "Rb 83%"}, {"frequency_cm-1": 42, "symmetry": "Au", "relative_intensity": null, "raman_active": false, "kinetic_energy": "Rb 93%"}, {"frequency_cm-1": 43, "symmetry": "B3u (∥ a)", "relative_intensity": 0, "raman_active": false, "kinetic_energy": "Rb 75%, Co 16%"}, {"frequency_cm-1": 49, "symmetry": "B1g", "relative_intensity": null, "raman_active": true, "kinetic_energy": "Rb 97%"}, {"frequency_cm-1": 49, "symmetry": "B2u (∥ b)", "relative_intensity": 2, "raman_active": false, "kinetic_energy": "Rb 94%"}, {"frequency_cm-1": 55, "symmetry": "B2g", "relative_intensity": null, "raman_active": true, "kinetic_energy": "Rb 96%"}, {"frequency_cm-1": 58, "symmetry": "B3g", "relative_intensity": null, "raman_active": true, "kinetic_energy": "Rb 77%"}, {"frequency_cm-1": 61, "symmetry": "Ag", "relative_intensity": null, "raman_active": true, "kinetic_energy": "Rb 98%"}, {"frequency_cm-1": 65, "symmetry": "B2g", "relative_intensity": null, "raman_active": true, "kinetic_energy": "Rb 94%"}, {"frequency_cm-1": 67, "symmetry": "B1g", "relative_intensity": null, "raman_active": true, "kinetic_energy": "Rb 100%"}, {"frequency_cm-1": 71, "symmetry": "B2u (∥ b)", "relative_intensity": 2, "raman_active": false, "kinetic_energy": "Rb 95%"}, {"frequency_cm-1": 71, "symmetry": "B1u (∥ c)", "relative_intensity": 0, "raman_active": false, "kinetic_energy": "Rb 96%"}, {"frequency_cm-1": 74, "symmetry": "B3g", "relative_intensity": null, "raman_active": true, "kinetic_energy": "Rb 93%"}, {"frequency_cm-1": 74, "symmetry": "B2g", "relative_intensity": null, "raman_active": true, "kinetic_energy": "Rb 78%"}, {"frequency_cm-1": 80, "symmetry": "Ag", "relative_intensity": null, "raman_active": true, "kinetic_energy": "Rb 57%, Co 29%"}, {"frequency_cm-1": 82, "symmetry": "B1u (∥ c)", "relative_intensity": 0, "raman_active": false, "kinetic_energy": "Rb 93%"}, {"frequency_cm-1": 83, "symmetry": "Au", "relative_intensity": null, "raman_active": false, "kinetic_energy": "Rb 87%"}, {"frequency_cm-1": 85, "symmetry": "B3u (∥ a)", "relative_intensity": 1, "raman_active": false, "kinetic_energy": "Rb 86%"}, {"frequency_cm-1": 85, "symmetry": "B2u (∥ b)", "relative_intensity": 3, "raman_active": false, "kinetic_energy": "Rb 85%"}, {"frequency_cm-1": 85, "symmetry": "Ag", "relative_intensity": null, "raman_active": true, "kinetic_energy": "Rb 70%, Co 18%"}, {"frequency_cm-1": 86, "symmetry": "B1g", "relative_intensity": null, "raman_active": true, "kinetic_energy": "Rb 99%"}, {"frequency_cm-1": 88, "symmetry": "B1g", "relative_intensity": null, "raman_active": true, "kinetic_energy": "Rb 86%"}, {"frequency_cm-1": 88, "symmetry": "B2g", "relative_intensity": null, "raman_active": true, "kinetic_energy": "Rb 61%, Co 28%"}, {"frequency_cm-1": 91, "symmetry": "B1u (∥ c)", "relative_intensity": 0, "raman_active": false, "kinetic_energy": "Rb 92%"}, {"frequency_cm-1": 93, "symmetry": "Au", "relative_intensity": null, "raman_active": false, "kinetic_energy": "Rb 100%"}, {"frequency_cm-1": 95, "symmetry": "B3u (∥ a)", "relative_intensity": 2, "raman_active": false, "kinetic_energy": "Rb 93%"}, {"frequency_cm-1": 100, "symmetry": "B3g", "relative_intensity": null, "raman_active": true, "kinetic_energy": "Rb 97%"}, {"frequency_cm-1": 100, "symmetry": "Ag", "relative_intensity": null, "raman_active": true, "kinetic_energy": "Rb 72%, Co 17%"}, {"frequency_cm-1": 105, "symmetry": "B1u (∥ c)", "relative_intensity": 3, "raman_active": false, "kinetic_energy": "Rb 71%, Co 22%"}, {"frequency_cm-1": 110, "symmetry": "Au", "relative_intensity": null, "raman_active": false, "kinetic_energy": "Co 47%, O 31%, Rb 22%"}, {"frequency_cm-1": 110, "symmetry": "B2g", "relative_intensity": null, "raman_active": true, "kinetic_energy": "Rb 66%, Co 22%"}, {"frequency_cm-1": 114, "symmetry": "B3g", "relative_intensity": null, "raman_active": true, "kinetic_energy": "Co 49%, Rb 29%, O 22%", "motion": "shifts CoO₂ groups"}, {"frequency_cm-1": 116, "symmetry": "B3u (∥ a)", "relative_intensity": 9, "raman_active": false, "kinetic_energy": "Rb 49%, Co 33%, O 18%"}, {"frequency_cm-1": 117, "symmetry": "B2u (∥ b)", "relative_intensity": 0, "raman_active": false, "kinetic_energy": "O 90%", "motion": "turns CoO₂ groups"}, {"frequency_cm-1": 120, "symmetry": "B2u (∥ b)", "relative_intensity": 24, "raman_active": false, "kinetic_energy": "Co 53%, Rb 41%"}, {"frequency_cm-1": 123, "symmetry": "B3u (∥ a)", "relative_intensity": 19, "raman_active": false, "kinetic_energy": "Co 55%, Rb 38%", "motion": "shifts CoO₂ groups"}, {"frequency_cm-1": 124, "symmetry": "Ag", "relative_intensity": null, "raman_active": true, "kinetic_energy": "Co 49%, Rb 42%"}, {"frequency_cm-1": 126, "symmetry": "B1u (∥ c)", "relative_intensity": 25, "raman_active": false, "kinetic_energy": "Co 51%, Rb 28%, O 21%", "motion": "shifts CoO₂ groups"}, {"frequency_cm-1": 127, "symmetry": "B3u (∥ a)", "relative_intensity": 0, "raman_active": false, "kinetic_energy": "Rb 83%"}, {"frequency_cm-1": 128, "symmetry": "B1g", "relative_intensity": null, "raman_active": true, "kinetic_energy": "O 84%, Rb 15%", "motion": "turns CoO₂ groups"}, {"frequency_cm-1": 129, "symmetry": "B2g", "relative_intensity": null, "raman_active": true, "kinetic_energy": "Rb 51%, Co 39%"}, {"frequency_cm-1": 131, "symmetry": "Ag", "relative_intensity": null, "raman_active": true, "kinetic_energy": "Rb 64%, Co 22%"}, {"frequency_cm-1": 135, "symmetry": "B1g", "relative_intensity": null, "raman_active": true, "kinetic_energy": "Co 91%", "motion": "shifts CoO₂ groups"}, {"frequency_cm-1": 141, "symmetry": "B1u (∥ c)", "relative_intensity": 0, "raman_active": false, "kinetic_energy": "Co 50%, Rb 35%, O 15%"}, {"frequency_cm-1": 144, "symmetry": "Au", "relative_intensity": null, "raman_active": false, "kinetic_energy": "O 76%, Co 22%", "motion": "turns CoO₂ groups"}, {"frequency_cm-1": 145, "symmetry": "B2g", "relative_intensity": null, "raman_active": true, "kinetic_energy": "Rb 44%, Co 39%, O 17%"}, {"frequency_cm-1": 151, "symmetry": "B3g", "relative_intensity": null, "raman_active": true, "kinetic_energy": "O 72%, Co 21%", "motion": "turns CoO₂ groups"}, {"frequency_cm-1": 178, "symmetry": "Ag", "relative_intensity": null, "raman_active": true, "kinetic_energy": "O 87%", "motion": "turns CoO₂ groups"}, {"frequency_cm-1": 197, "symmetry": "B2g", "relative_intensity": null, "raman_active": true, "kinetic_energy": "O 78%", "motion": "turns CoO₂ groups"}, {"frequency_cm-1": 198, "symmetry": "B1u (∥ c)", "relative_intensity": 0, "raman_active": false, "kinetic_energy": "O 82%", "motion": "turns CoO₂ groups"}, {"frequency_cm-1": 224, "symmetry": "Au", "relative_intensity": null, "raman_active": false, "kinetic_energy": "O 82%, Co 16%", "motion": "turns CoO₂ groups"}, {"frequency_cm-1": 225, "symmetry": "B2u (∥ b)", "relative_intensity": 4, "raman_active": false, "kinetic_energy": "O 78%, Co 19%", "motion": "turns CoO₂ groups"}, {"frequency_cm-1": 227, "symmetry": "B3u (∥ a)", "relative_intensity": 1, "raman_active": false, "kinetic_energy": "O 92%", "motion": "turns CoO₂ groups"}, {"frequency_cm-1": 235, "symmetry": "B3u (∥ a)", "relative_intensity": 3, "raman_active": false, "kinetic_energy": "O 88%", "motion": "bends CoO₂ groups"}, {"frequency_cm-1": 235, "symmetry": "Ag", "relative_intensity": null, "raman_active": true, "kinetic_energy": "O 81%, Co 18%", "motion": "bends CoO₂ groups"}, {"frequency_cm-1": 238, "symmetry": "B1u (∥ c)", "relative_intensity": 3, "raman_active": false, "kinetic_energy": "O 86%", "motion": "bends CoO₂ groups"}, {"frequency_cm-1": 240, "symmetry": "B3g", "relative_intensity": null, "raman_active": true, "kinetic_energy": "O 85%", "motion": "turns CoO₂ groups"}, {"frequency_cm-1": 247, "symmetry": "B1g", "relative_intensity": null, "raman_active": true, "kinetic_energy": "O 91%", "motion": "turns CoO₂ groups"}, {"frequency_cm-1": 248, "symmetry": "B2g", "relative_intensity": null, "raman_active": true, "kinetic_energy": "O 89%", "motion": "bends CoO₂ groups"}, {"frequency_cm-1": 626, "symmetry": "B1u (∥ c)", "relative_intensity": 0, "raman_active": false, "kinetic_energy": "O 99%", "motion": "stretches Co–O symmetrically"}, {"frequency_cm-1": 634, "symmetry": "Ag", "relative_intensity": null, "raman_active": true, "kinetic_energy": "O 99%", "motion": "stretches Co–O symmetrically"}, {"frequency_cm-1": 639, "symmetry": "B3u (∥ a)", "relative_intensity": 2, "raman_active": false, "kinetic_energy": "O 100%", "motion": "stretches Co–O symmetrically"}, {"frequency_cm-1": 641, "symmetry": "B2g", "relative_intensity": null, "raman_active": true, "kinetic_energy": "O 100%", "motion": "stretches Co–O symmetrically"}, {"frequency_cm-1": 698, "symmetry": "Ag", "relative_intensity": null, "raman_active": true, "kinetic_energy": "O 66%, Co 34%", "motion": "stretches Co–O antisymmetrically"}, {"frequency_cm-1": 698, "symmetry": "B3u (∥ a)", "relative_intensity": 70, "raman_active": false, "kinetic_energy": "O 66%, Co 34%", "motion": "stretches Co–O antisymmetrically"}, {"frequency_cm-1": 719, "symmetry": "B2g", "relative_intensity": null, "raman_active": true, "kinetic_energy": "O 67%, Co 33%", "motion": "stretches Co–O antisymmetrically"}, {"frequency_cm-1": 720, "symmetry": "B1u (∥ c)", "relative_intensity": 100, "raman_active": false, "kinetic_energy": "O 68%, Co 32%", "motion": "stretches Co–O antisymmetrically"}]}, "ground_state": {"method": "r²SCAN", "program": "dft", "energy_above_hull_meV_per_atom": 0, "magnetic_order": "antiferromagnetic"}, "notes_on_the_results": {"notes": ["The Born charges, as means over directions and each element's atoms, are 1.19 for Rb, −0.59 for Co and −1.49 for O. A line's dipole needn't follow from the mean Born charges, since their principal values run from −2.03 to 2.18 for Co and from −2.92 to −0.72 for O.", "The remaining notes are on the crystal's structure and ground state.", "Without a U, the gap in r²SCAN of a compound with moments on an open d shell can be several times too narrow."]}, "run_times": {"this_property": ["r²SCAN finite-difference Γ-point phonons with their ground state (24 atoms, 48 k-points, spin-polarised): 42 min on 16 vCPUs (AMD EPYC).", "r²SCAN single point with Berry-phase polarisation, 23 runs (24 atoms, 90 k-points, spin-polarised): 57 s to 3.8 min each on 16 vCPUs (AMD EPYC), summing to 54 min.", "HSE06 single point (24 atoms, 18 k-points, spin-polarised): 2.7 min on 16 vCPUs (AMD EPYC).", "HSE06 DFPT permittivity and Born charges with their ground state (24 atoms, 18 k-points, spin-polarised): 2.5 h on 32 vCPUs (AMD EPYC).", "Together these used 108 vCPU-hours."]}}